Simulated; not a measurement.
{"formula": "Sc4Zn3Si", "space_group": "R-3m", "property": "optical response and colour of a metal", "method": {"name": "r²SCAN", "program": "dft", "known_error": "In our tests on 21 metals, its reflectance near 633 nm missed the measured one by 4 percentage points in the median, but by 19 to 28 in copper, TiN and AuAl₂, and in an earlier test by 38 in VN."}, "notes": ["The spectrum is that of independent particles, without local fields or spin–orbit coupling. The free electrons' damping isn't calculated, but taken as 0.1 eV. The transitions between bands are smeared by 0.1 eV, and their lifetimes, which would smooth peaks and dips, are left out.", "A reflectance is a flat surface's at normal incidence, and the colour is that of its mirror reflection in daylight. They and ε are means over polarisations. The film is free-standing and has that mean ε, and the sunlight is AM1.5G. The sphere is far smaller than the wavelength, and a value for a range is a mean over photon energy. The dip is the lowest clear local minimum from 390 to 750 nm, and its place is only rough.", "The lowest plasmon is taken as the first energy at which ε₁ rises through zero with an ε₂ under 2, or under 5 if that zero is sharp. The strongest peak of energy loss can lie far higher. Over 8 eV ε₁ often grazes zero, so the plasmon can be many eV wide, and another zero could have counted. Its energy hasn't been tested against measurement."], "structure": {"cell": {"a": 4.674, "c": 22.975}, "sites": [["Sc", "6c", 0, 0, 0.1266], ["Sc", "6c", 0, 0, 0.3772], ["Zn", "3a", 0, 0, 0], ["Zn", "6c", 0, 0, 0.2564], ["Si", "3b", 0, 0, 0.5]], "relaxed_in": "r²SCAN", "starting_structure": "a calculated one from the Alexandria database"}, "values": {"unscreened_plasma_energy_of_free_electrons_eV": 3.05, "polarisation_of_plasmon_and_onset": "none, as they are those of the mean ε", "lowest_plasmon_eV": 14.26, "interband_onset_eV": null, "reflectance_percent": {"450 nm": 49, "550 nm": 51, "633 nm": 53, "650 nm": 53}, "permittivity_at_633_nm": {"ε1": 2.5, "ε2": 21}, "dip_in_reflectance": {"wavelength_nm": 430, "reflectance_percent": 48}, "interband_ε2": {"0.5 eV": 19, "0.75 eV": 20, "1 eV": 16, "1.25 eV": 27, "1.5 eV": 26, "2 eV": 20, "3 eV": 14, "5 eV": 9.1}, "colour_CIELAB": {"L*": 77, "a*": 0, "b*": 2, "C*": 2}, "sunlight_absorbed_by_an_opaque_piece_percent": 48, "daylight_through_a_10_nm_film_percent": 24, "width_of_hyperbolic_range_eV": 0.0, "absorption_of_a_small_sphere_in_water_um2_per_um3": {"400 to 700 nm": 15, "700 to 1350 nm": 4.5}, "mean_interband_ε2_from_800_to_2500_nm": 23}, "ground_state": {"method": "r²SCAN", "program": "dft", "energy_above_hull_meV_per_atom": 59, "magnetic_order": "none"}, "notes_on_the_results": {"notes": ["The free electrons' plasma energy is 3.05 eV (3.1 across c and 3.0 along c). The mean ε₁ first rises through zero at 0.78 eV, but with an ε₂ of 20 that is too damped to count as a plasmon. The lowest zero that is sharp, or has little loss, is the plasmon at 14.26 eV.", "Up to 8 eV, the mean ε₂ of the transitions between bands has local peaks of 28 at 1.4 eV and 11 at 5.8 eV. It is already over 1 at 0.3 eV, the lowest energy that is looked at, so no onset is given. A clear window, in which it stays under 1 just above the plasmon, is looked for only where the plasmon lies under 5 eV.", "At 633 nm, depending on the polarisation, it reflects 52% across c and 55% along c, a contrast of 3 points.", "The absorption of a small sphere of it in water has no strong, clear peak between 0.5 and 5 eV, but rises to 52 μm² per μm³ by 5 eV. The sphere's plasmon needs ε₁ near −3.5 and a small ε₂.", "From 4.17 eV to 4.50 eV, ε₁ is negative for one polarisation and positive for another, and that is the widest of several such stretches. But to count as hyperbolic it has to be larger in size than ε₂ in both, and no such range is 0.05 eV wide. Within that stretch it comes nearest at 4.23 eV, where ε is 0.42 + 7.8i across c and −0.46 + 8.7i along c."]}, "run_times": {"this_property": ["r²SCAN single point with independent-particle optics (8 atoms, 500 k-points, 107 bands, k·p interpolation between the k-points): 60 s on 4 vCPUs (AMD EPYC)."]}}